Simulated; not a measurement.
{"formula": "CaMgZn", "space_group": "Pbcm", "property": "electric field gradients and quadrupole couplings", "method": {"name": "r²SCAN", "program": "dft", "known_error": "In our tests on 74 crystals, 83 quadrupole couplings of various elements lay typically 10% from the measured ones, and within 25% four times in five, though small ones can be far off."}, "notes": ["The gradients are for atoms at rest. Vzz is the tensor's principal value of largest size. A coupling is the size of eQVzz/h, for the isotope's tabulated quadrupole moment Q (Stone, IAEA, INDC(NDS)-0833, 2021)."], "caution": "Some of these results are doubtful; see the notes after them.", "structure": {"cell": {"a": 5.947, "b": 8.35, "c": 5.941}, "sites": [["Ca", "4d", 0.148, 0.1006, 0.25], ["Mg", "4c", 0.6319, 0.25, 0], ["Zn", "4d", 0.346, 0.4589, 0.25]], "relaxed_in": "r²SCAN", "starting_structure": "a calculated one from the Alexandria database"}, "values": {"sites": {"Ca": {"Vzz_1e21_V_per_m2": -1.2, "asymmetry": 0.92, "isotope": "43Ca", "quadrupole_coupling_size_MHz": 1.18, "highest_NQR_line_MHz": 0.231}, "Mg": {"Vzz_1e21_V_per_m2": 0.94, "asymmetry": 0.51, "isotope": "25Mg", "quadrupole_coupling_size_MHz": 4.52, "highest_NQR_line_MHz": 1.3}, "Zn": {"Vzz_1e21_V_per_m2": -2.83, "asymmetry": 0.05, "Vzz_axis": "at 38° to its shortest bond (to Mg)", "isotope": "67Zn", "quadrupole_coupling_size_MHz": 8.35, "highest_NQR_line_MHz": 2.5}}}, "ground_state": {"method": "r²SCAN", "program": "dft", "energy_above_hull_meV_per_atom": 25, "magnetic_order": "none"}, "notes_on_the_results": {"notes": ["Among the atoms of Zn, Vzz lies along 2 different directions.", "At Ca and Mg, a coarser mesh of k-points may change the gradient by up to a quarter, or by 0.04 × 10²¹ V/m² where it is small.", "Where the asymmetry is near 1, Vzz's sign and axis say little.", "The remaining notes are on the crystal's structure and ground state.", "Another structure of this formula, one from Alexandria in space group Pnma, lies 8 meV per atom below the crystal."]}, "run_times": {"this_property": ["r²SCAN single point with electric field gradients, 2 runs (12 atoms): 5 s (294 k-points) and 18 s (640 k-points) on 16 vCPUs."]}}